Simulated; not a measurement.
{"formula": "Sr2La2MgMnO8", "space_group": "Pmm2", "property": "electric field gradients and quadrupole couplings", "method": {"name": "r²SCAN+U (U = 1.7 eV on Mn)", "program": "dft", "known_error": "In our tests on 74 crystals, none a known magnet or with a U, 83 quadrupole couplings lay typically 10% from the measured ones, but small ones can be far off, and in four salts with nearly degenerate d orbitals Fe's Mössbauer splittings were mostly 1.6 to 3 times too large."}, "notes": ["The gradients are for atoms at rest. Vzz is the tensor's principal value of largest size. A coupling is the size of eQVzz/h, for the isotope's tabulated quadrupole moment Q (Stone, IAEA, INDC(NDS)-0833, 2021). A site's number counts its element's sites in the structure's order.", "The gradients are those of the magnetic state, whose order, uneven filling of the orbitals or slight distortion can give a site a gradient or an asymmetry that the structure's symmetry forbids. Where it makes a site's atoms differ, the largest is given. An NQR line leaves out the hyperfine field of that order, which would split it.", "The remaining notes are on the crystal's structure and ground state.", "In our tests on oxides, the gap in r²SCAN with a U missed measured ones by 0.5 eV on average, and was about as often too wide as too narrow.", "r²SCAN+U can choose the wrong magnetic order, or give one to a crystal that really has none."], "caution": "Some of these results are doubtful; see the notes after them.", "structure": {"cell": {"a": 5.441, "b": 5.442, "c": 12.533}, "sites": [["Sr", "1a", 0, 0, 0], ["Sr", "1a", 0, 0, 0.2821], ["Sr", "1b", 0, 0.5, 0.4975], ["Sr", "1c", 0.5, 0, 0.7846], ["La", "1b", 0, 0.5, 0.7786], ["La", "1c", 0.5, 0, 0.5031], ["La", "1d", 0.5, 0.5, -0.0001], ["La", "1d", 0.5, 0.5, 0.2816], ["Mg", "1c", 0.5, 0, 0.1391], ["Mg", "1d", 0.5, 0.5, 0.6413], ["Mn", "1a", 0, 0, 0.6413], ["Mn", "1b", 0, 0.5, 0.1435], ["O", "1a", 0, 0, 0.4837], ["O", "1a", 0, 0, 0.7979], ["O", "1b", 0, 0.5, 0.2978], ["O", "1b", 0, 0.5, 0.9757], ["O", "1c", 0.5, 0, 0.3179], ["O", "1c", 0.5, 0, 0.9748], ["O", "1d", 0.5, 0.5, 0.4672], ["O", "1d", 0.5, 0.5, 0.8144], ["O", "4i", 0.2408, 0.2446, 0.6413], ["O", "4i", 0.2459, 0.263, 0.1424]], "relaxed_in": "r²SCAN+U (U = 1.7 eV on Mn)", "starting_structure": "a calculated one from the Materials Project"}, "values": {"sites": {"Sr1": {"Vzz_1e21_V_per_m2": 1.84, "asymmetry": 0.3, "isotope": "87Sr", "quadrupole_coupling_size_MHz": 13.5, "highest_NQR_line_MHz": 2.24}, "Sr2": {"Vzz_1e21_V_per_m2": -2.26, "asymmetry": 0.02, "isotope": "87Sr", "quadrupole_coupling_size_MHz": 16.7, "highest_NQR_line_MHz": 2.78}, "Sr3": {"Vzz_1e21_V_per_m2": -2.24, "asymmetry": 0.22, "isotope": "87Sr", "quadrupole_coupling_size_MHz": 16.5, "highest_NQR_line_MHz": 2.74}, "Sr4": {"Vzz_1e21_V_per_m2": -6.96, "asymmetry": 0.08, "isotope": "87Sr", "quadrupole_coupling_size_MHz": 51.3, "highest_NQR_line_MHz": 8.55}, "La1": {"Vzz_1e21_V_per_m2": -8.33, "asymmetry": 0.18, "isotope": "139La", "quadrupole_coupling_size_MHz": 41.5, "highest_NQR_line_MHz": 8.86}, "La2": {"Vzz_1e21_V_per_m2": -15.3, "asymmetry": 0.14, "isotope": "139La", "quadrupole_coupling_size_MHz": 76.1, "highest_NQR_line_MHz": 16.3}, "La3": {"Vzz_1e21_V_per_m2": -15.6, "asymmetry": 0.24, "isotope": "139La", "quadrupole_coupling_size_MHz": 77.6, "highest_NQR_line_MHz": 16.5}, "La4": {"Vzz_1e21_V_per_m2": -17.5, "asymmetry": 0.04, "isotope": "139La", "quadrupole_coupling_size_MHz": 87.3, "highest_NQR_line_MHz": 18.7}, "Mg1": {"Vzz_1e21_V_per_m2": 0.68, "asymmetry": 0.13, "isotope": "25Mg", "quadrupole_coupling_size_MHz": 3.28, "highest_NQR_line_MHz": 0.981}, "Mg2": {"Vzz_1e21_V_per_m2": 1.44, "asymmetry": 0.06, "isotope": "25Mg", "quadrupole_coupling_size_MHz": 6.93, "highest_NQR_line_MHz": 2.08}, "Mn1": {"Vzz_1e21_V_per_m2": 4.16, "asymmetry": 0.07, "Vzz_axis": "along c (towards a neighbouring O)", "isotope": "55Mn", "quadrupole_coupling_size_MHz": 33.2, "highest_NQR_line_MHz": 9.94}, "Mn2": {"Vzz_1e21_V_per_m2": 7.76, "asymmetry": 0.1, "Vzz_axis": "along c (towards a neighbouring O)", "isotope": "55Mn", "quadrupole_coupling_size_MHz": 61.9, "highest_NQR_line_MHz": 18.5}, "O1": {"Vzz_1e21_V_per_m2": 5.55, "asymmetry": 0.27, "isotope": "17O", "quadrupole_coupling_size_MHz": 3.43, "highest_NQR_line_MHz": 1.02}, "O2": {"Vzz_1e21_V_per_m2": 5.79, "asymmetry": 0.45, "isotope": "17O", "quadrupole_coupling_size_MHz": 3.58, "highest_NQR_line_MHz": 1.04}, "O3": {"Vzz_1e21_V_per_m2": 7.01, "asymmetry": 0.18, "isotope": "17O", "quadrupole_coupling_size_MHz": 4.34, "highest_NQR_line_MHz": 1.29}, "O4": {"Vzz_1e21_V_per_m2": 4.37, "asymmetry": 0.24, "isotope": "17O", "quadrupole_coupling_size_MHz": 2.7, "highest_NQR_line_MHz": 0.802}, "O5": {"Vzz_1e21_V_per_m2": -2.21, "asymmetry": 0.35, "isotope": "17O", "quadrupole_coupling_size_MHz": 1.37, "highest_NQR_line_MHz": 0.401}, "O6": {"Vzz_1e21_V_per_m2": -2.8, "asymmetry": 0.38, "isotope": "17O", "quadrupole_coupling_size_MHz": 1.74, "highest_NQR_line_MHz": 0.507}, "O7": {"Vzz_1e21_V_per_m2": -2.32, "asymmetry": 0.38, "isotope": "17O", "quadrupole_coupling_size_MHz": 1.44, "highest_NQR_line_MHz": 0.42}, "O8": {"Vzz_1e21_V_per_m2": -2.32, "asymmetry": 0.98, "isotope": "17O", "quadrupole_coupling_size_MHz": 1.43, "highest_NQR_line_MHz": 0.381}, "O9": {"Vzz_1e21_V_per_m2": 5.02, "asymmetry": 0.58, "isotope": "17O", "quadrupole_coupling_size_MHz": 3.11, "highest_NQR_line_MHz": 0.882}, "O10": {"Vzz_1e21_V_per_m2": 4.97, "asymmetry": 0.18, "isotope": "17O", "quadrupole_coupling_size_MHz": 3.07, "highest_NQR_line_MHz": 0.916}}}, "ground_state": {"method": "r²SCAN+U", "program": "dft", "energy_above_hull_meV_per_atom": 0, "magnetic_order": "antiferromagnetic"}, "notes_on_the_results": {"notes": ["By Löwdin's projections, Mn1's d orbitals hold 5.00 electrons, and dxy + dx²−y² − (dxz + dyz)/2 − dz² is −0.01, with z along the axis of Vzz; Mn2's d orbitals hold 5.00 electrons, and dxy + dx²−y² − (dxz + dyz)/2 − dz² is +0.03, with z along the axis of Vzz. These counts move charge from anions to cations, so they compare only between sites with like neighbours, and to about 0.03 electron. A positive imbalance makes Vzz more positive, but uneven p orbitals, which aren't counted, often outweigh it.", "Where the asymmetry is near 1, Vzz's sign and axis say little."]}, "run_times": {"this_property": ["r²SCAN+U single point with electric field gradients (56 atoms, 72 k-points, spin-polarised): 2.4 min on 16 vCPUs (AMD EPYC).", "r²SCAN+U single point (56 atoms, 72 k-points, spin-polarised): 2.0 min on 16 vCPUs (AMD EPYC).", "Together these used 70 vCPU-minutes."]}}